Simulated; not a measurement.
{"formula": "AgCd2AlS4", "space_group": "I-42m", "property": "point defect", "of": {"defect": "Ag on Cd's site"}, "method": {"name": "DD-RSH-CAM supercell at one k-point, with the atoms held where r²SCAN left them after a search in PBEsol, and corrected for its size", "program": "VASP 6.6.1, with our DFT code for the band gap and the permittivities, and pydefect 0.10.1 for the correction"}, "notes": ["Charges from +1 to −3 were calculated, in a supercell of 48 atoms whose images lie 10.7 Å apart. There, at one mean-value k-point, away from Γ, VASP relaxed 17 defect structures with PBEsol, and then, with r²SCAN, the best at each charge that the defect held. A relaxation stops, often at its first step in the second functional, once it is predicted to gain under 4 meV more in the first or 8 meV in the second, and that gain is counted. One that runs out of steps may have up to 50 meV left. The size correction (after Kumagai and Oba) uses a static permittivity of 8.3 to 8.6 by axis.", "VASP then ran DD-RSH-CAM on three of the defect's structures and on the perfect cell, with the atoms held. Those are the states that were stable in r²SCAN or might become so, with any other spin that lay lowest in PBEsol but that neither of the two could hold, and the hybrid hasn't tested any other charge. The valence-band top is the perfect cell's highest level, moved by r²SCAN's step from its k-point to the true top, and the gap of 3.1 eV is DD-RSH-CAM's by our DFT code. DD-RSH-CAM's share of exact exchange falls from 100% at short range to 19% at long range, which is the inverse of the crystal's electronic permittivity, and is half way between at 0.4 Å.", "Where Ag has a partly filled d or f shell, its levels are less sure, since its structures and spins come from semilocal functionals, and a hybrid too can misplace such a shell.", "Each charge's spin was chosen at a k-point that splits degenerate levels, and in PBEsol unless another came close there, so a higher one may be the true one. Only the nearest neighbours are listed, so longer bonds may be left out.", "The remaining notes are on the crystal's structure and ground state.", "r²SCAN puts Cu's and Ag's filled d levels too high, so such a compound's gap is typically 0.6 to 1.1 eV too narrow, and can close."], "caution": "Some of these results are doubtful; see the notes after them.", "structure": {"cell": {"a": 5.818, "c": 10.997}, "sites": [["Ag", "2a", 0, 0, 0], ["Cd", "4d", 0, 0.5, 0.25], ["Al", "2b", 0, 0, 0.5], ["S", "8i", 0.2271, 0.2271, 0.3843]], "relaxed_in": "r²SCAN", "starting_structure": "a calculated one, made by putting other elements into a structure from the Materials Project or the Crystallography Open Database and relaxing it with the learned potential PET-OMat"}, "values": {"host_band_gap_eV": 3.13, "stable_charges": [0, -1], "further_charges_may_be_stable": true, "transition_levels": [{"charges": "0/-1", "above_valence_band_eV": null, "below_conduction_band_eV": null}]}, "ground_state": {"method": "r²SCAN", "program": "our DFT code", "energy_above_hull_meV_per_atom": 0, "magnetic_order": "none"}, "notes_on_the_results": {"notes": ["A carrier that is widely spread in r²SCAN isn't shown to be localised in the hybrid. In so small a cell its exchange with itself and the size correction then make its level too deep, so that isn't settled. In our tests such acceptors came out 0.15 to 0.35 eV deeper than measured.", "A charge of +1 isn't counted, since its last carriers may belong to the host, and stay near the defect only in so small a cell. But it may be a real state of the defect.", "As the Fermi level rises through the gap, the defect's charge seems to go from +1 to 0, then −1. (+1/0) isn't settled, and came out 0.35 eV above the valence-band top and 2.79 eV below the conduction-band bottom. (0/−1) isn't settled, and came out 0.80 eV above the valence-band top and 2.33 eV below the conduction-band bottom.", "Counting from the valence-band top, the study from r²SCAN's energies, in HSE06's gap of 2.5 eV, has (0/−1) not settled.", "At a charge of −1, it has 4 S at 2.55 Å, where Cd had 4 S at 2.54 Å. At a charge of 0, with one unpaired electron and 51% of the atoms' spin on three S and one Ag, it has 4 S at 2.52 Å, where Cd had 4 S at 2.54 Å. At a charge of +1, with two unpaired electrons and 61% of the atoms' spin on four S and three Ag, it has 4 S at 2.49 to 2.52 Å, where Cd had 4 S at 2.54 Å.", "At a charge of 0 the structure wasn't relaxed in the hybrid, and may spread the hole too far in so polar a crystal, so its level may be deeper."], "on_the_method": {"known_error": "This sort of defect wasn't checked systematically, but donors' levels deeper than 0.1 eV were 0.4 eV from measured ones on average, and anion vacancies' 0.2 eV."}}, "run_times": {"this_property": ["Our DFT code, r²SCAN DFPT permittivity and Born charges with their ground state (8 atoms, 75 k-points, further k-points of its own for the field's response): 33 s on 4 vCPUs (AMD EPYC).", "Our DFT code, RPA@r²SCAN dielectric matrix at one q-point with its ground state (8 atoms, 4 k-points, 776 empty bands, 150 eV screening cutoff): 13 s on 16 vCPUs (AMD EPYC).", "Our DFT code, DD-RSH-CAM single point (8 atoms, 75 k-points): 41 s on 16 vCPUs (AMD EPYC).", "Our DFT code, DD-RSH-CAM's screened stand-in single point with band energies (8 atoms, 75 k-points, bands at 2 k-points): 58 s on 16 vCPUs (AMD EPYC).", "Our DFT code, r²SCAN single point (8 atoms, 75 k-points): 7 s on 4 vCPUs (AMD EPYC).", "Our DFT code, HSE06 single point with band energies (8 atoms, 75 k-points, bands at 2 k-points): 58 s on 16 vCPUs (AMD EPYC).", "Our DFT code, r²SCAN single point with band energies (8 atoms, 5×5×5 k-mesh, bands at 4 k-points): 8 s on 4 vCPUs (AMD EPYC).", "Our DFT code, r²SCAN DFPT Γ-point phonons, permittivity and Born charges with their ground state (8 atoms, 75 k-points, further k-points of its own for the field's response): 75 s on 4 vCPUs (Intel Xeon 6975P-C).", "pydefect, finite-size charge corrections, 28 runs: 2 to 3 s each on 4 vCPUs, summing to 57 s.", "Its runs, timed or not, include those on the perfect crystal, and the semilocal search for the defect's structures."]}}